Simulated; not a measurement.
{"formula": "ZnInGaO4", "crystal": "ordered InGaZnO4", "space_group": "R3m", "property": "how much a point defect lowers the lattice thermal conductivity", "of": {"defect": "a vacancy on O's site", "site": "3a (0, 0, 0.507)", "charge": 0, "unpaired_electrons": 0, "masses_amu": {"O": 16.0}, "1e20_per_cm3_as_percent_of_the_atoms": 0.12}, "series": ["Defects on O's site in ordered InGaZnO4, at a charge of 0, as scatterers of heat", "A vacancy on O's site in ordered InGaZnO4, at 3a (0, 0, 0.507), at each charge, as a scatterer of heat", "A vacancy on O's site in different crystals, at a charge of 0, as a scatterer of heat"], "method": {"programs": "VASP 6.6.1 for the forces, phono3py 4.13 for three-phonon scattering and the Boltzmann equation, FourPhonon 1.3 for four-phonon scattering, and our own scripts for the sum over the three lowest branches, isotope scattering (by Tamura's formula), relaxations, force constants and T-matrix", "steps": ["The defect was relaxed in r²SCAN from only 3 starting structures, which ended within 0.01 eV of each other, and the lowest was kept, so a lower structure may have been missed. Its charge and spin were chosen to give a closed shell, and we haven't checked that this charge is the stable one at any Fermi level.", "It was relaxed in r²SCAN in supercells of 63 and 175 sites, and from r²SCAN's structure in HSE06 and in PBEsol in 63, each at that method's own lattice constants. Its distances and stretching constants are given for the large supercell in r²SCAN, and for the small one in the other two.", "In each of those, force constants were calculated for the first neighbours of the vacant site, and for any far-moved or spin-bearing atoms and their neighbours, by moves of ±0.02 Å, with symmetry used for equivalent atoms. In r²SCAN's small supercell that was done for the nearest 16 atoms, out to about the second neighbours, and every method takes the outer ones' part from there. HSE06 and PBEsol take the change from the small supercell to the large one from r²SCAN. Further out, to about 9 Å, the change in the force constants comes from the defect's strain and the pure crystal's third-order constants.", "Each phonon's rate of scattering is the T-matrix's, which holds to all orders for one defect in an endless crystal (after Mingo and others, 2010). It's averaged over the defect's orientations, multiplied by the concentration, and added to the phonon's other rates. A rate that is given for a frequency is a weighted mean over the phonons within about 12% of it, each scaled to it as the fourth power (or within about 20% and as the square, for the pure crystal's). So near a sharp resonance it can be far from the rate at that very frequency. Mass and bonds interfere, so their separate parts don't add up to the whole. A resonance here is a frequency at which one scattering channel's phase shift rises through an odd multiple of π/2, where that channel scatters as strongly as it can. It may be sharp or very broad, and is counted only if the shift goes on by at least 0.1π before it falls back. The shifts are found with the crystal's spectrum smoothed over about 0.2% of its highest frequency, so a resonance that needs a sharper feature of that spectrum, such as a flat band's edge, isn't counted. In 200 tests on coarser grids of frequencies and wavevectors, 96% gave the same result within 3%. In the others the lowest resonance moved by up to 60%, or was found on only one grid.", "The pure crystal was relaxed in each method, at 0 K and with no thermal expansion. HSE06's was relaxed in r²SCAN with the hybrid's change in the forces and stress added, as found in a supercell of 63 atoms.", "Its harmonic force constants come from moving each atom by ±0.02 Å, in r²SCAN in a supercell of 224 atoms. HSE06's and PBEsol's are those, plus the method's own difference from r²SCAN in 63 atoms. Each supercell has one k-point, away from Γ, and a cutoff of 420 eV. The dipoles' long-range part has VASP's Born charges in PBEsol, and the electronic permittivity in r²SCAN from our DFT code. It's multiplied by 1.07 in HSE06 and 0.89 in PBEsol, as fitted to their distant force constants.", "Its third- and fourth-order constants were fitted to the forces in small, randomly shaken supercells, in r²SCAN and in PBEsol. HSE06 has no fit of its own. It takes r²SCAN's, with the third order multiplied by 0.97, the ratio of the two methods' cubic forces in one shaken supercell.", "The conductivity is the lattice's alone, with three-phonon, four-phonon and natural isotope scattering, and is a mean over directions unless one is named. Relaxation times were summed over a mesh of 4,761 wavevectors, except in the three lowest branches, which our own script summed over 6,000 distinct ones that crowd towards Γ. There the three- and four-phonon rates are interpolated, with the three-phonon ones near Γ calculated on meshes two and four times as fine. For longer waves than were calculated, both are taken to fall as the square of the frequency. What the full solution of the Boltzmann equation adds to the relaxation times' result was taken from a mesh of 729 wavevectors, and the tunnelling between branches was added."], "known_error": "This method missed our pass mark against measurements at 300 K. For 11 impurities that give few free carriers, r²SCAN's added thermal resistivity is typically off by a factor of 1.6, either way, where the mark was 1.5. The worst three are off by 2.5 to 3, and the conductivity itself typically by 22%. Of 21 pairs of their samples that differ clearly, 15 are in the right order. A twelfth impurity gave no result. No oxide is in that check. The change in the force constants is cut off beyond the nearest atoms, in every method alike. Against r²SCAN's own forces for a frozen sound wave, on ten dopants, that put the bonds' part of the scattering off by about 10% in the middle of the acoustic band, and by a typical factor of 1.5 (2.7 at worst) at the lowest frequencies tested, either way. Against published calculations of 12 defects, r²SCAN's added resistivity is within 40% for nine. For three shallow dopants it's about two to four times smaller than theirs, which we haven't explained."}, "results": {"r²SCAN": {"mean_conductivity_at_300_K_W_per_m_K": {"pure": 24.6, "1e17 per cm³": 24.6, "1e18 per cm³": 24.5, "1e19 per cm³": 23.1, "1e20 per cm³": 17.7, "1e21 per cm³": 9.39}, "defects_per_cm3_that_lower_it_by": {"a tenth": 1.9e+19, "half": 4.4e+20}, "with_1e20_defects_per_cm3": {"fall_at_300_K_percent": 28, "added_thermal_resistivity_at_300_K_m_K_per_kW": 16, "other_conductivities_W_per_m_K": {"across c, at 300 K": {"pure": 27.8, "with_defects": 19.7}, "along c, at 300 K": {"pure": 18.2, "with_defects": 13.8}, "at 200 K": {"pure": 43.5, "with_defects": 27.3}, "at 400 K": {"pure": 17.2, "with_defects": 13.3}, "at 600 K": {"pure": 10.6, "with_defects": 8.87}, "with boundaries that limit free paths to 20 nm, at 300 K": {"pure": 5.76, "with_defects": 4.77}, "with boundaries that limit free paths to 100 nm, at 300 K": {"pure": 10.4, "with_defects": 7.45}, "with boundaries that limit free paths to 1000 nm, at 300 K": {"pure": 17.0, "with_defects": 11.3}}, "below_which_half_of_the_heat_is_carried_by_relaxation_times_at_300_K": {"frequency_THz": {"pure": 1.7}, "free_path_nm": {"pure": 180}}, "mean_scattering_rates_of_phonons_at_300_K_per_ns": {"0.5 THz": {"by_the_defects": 0.094, "in_the_pure_crystal": 1.8}, "1 THz": {"by_the_defects": 1.7, "in_the_pure_crystal": 8.0}, "1.5 THz": {"by_the_defects": 12, "in_the_pure_crystal": 21}, "2 THz": {"by_the_defects": 130, "in_the_pure_crystal": 37}, "3 THz": {"by_the_defects": 63, "in_the_pure_crystal": 130}, "4 THz": {"by_the_defects": 80, "in_the_pure_crystal": 170}}}, "lowest_resonance": {"frequency_THz": 2.1}, "the_neighbours_of_the_empty_site": [{"to": "3 In", "distance_Å": 2.14}, {"to": "1 Ga", "distance_Å": 2.2}], "O's_neighbours_in_the_pure_crystal": [{"to": "1 Ga", "distance_Å": 1.95, "stretching_constant_eV_per_Å2": 5.6}, {"to": "3 In", "distance_Å": 2.2, "stretching_constant_eV_per_Å2": 4.2}]}, "HSE06": {"mean_conductivity_at_300_K_W_per_m_K": {"pure": 25.5, "1e17 per cm³": 25.5, "1e18 per cm³": 25.3, "1e19 per cm³": 24.0, "1e20 per cm³": 18.5, "1e21 per cm³": 10.0}, "defects_per_cm3_that_lower_it_by": {"a tenth": 2e+19, "half": 4.7e+20}, "with_1e20_defects_per_cm3": {"fall_at_300_K_percent": 27, "added_thermal_resistivity_at_300_K_m_K_per_kW": 15, "other_conductivities_W_per_m_K": {"across c, at 300 K": {"pure": 28.7, "with_defects": 20.4}, "along c, at 300 K": {"pure": 19.1, "with_defects": 14.7}, "at 200 K": {"pure": 44.8, "with_defects": 28.5}, "at 400 K": {"pure": 17.8, "with_defects": 13.8}, "at 600 K": {"pure": 11.0, "with_defects": 9.24}, "with boundaries that limit free paths to 20 nm, at 300 K": {"pure": 5.88, "with_defects": 4.89}, "with boundaries that limit free paths to 100 nm, at 300 K": {"pure": 10.7, "with_defects": 7.69}, "with boundaries that limit free paths to 1000 nm, at 300 K": {"pure": 17.4, "with_defects": 11.6}}, "below_which_half_of_the_heat_is_carried_by_relaxation_times_at_300_K": {"frequency_THz": {"pure": 1.7}, "free_path_nm": {"pure": 180}}, "mean_scattering_rates_of_phonons_at_300_K_per_ns": {"0.5 THz": {"by_the_defects": 0.078, "in_the_pure_crystal": 1.7}, "1 THz": {"by_the_defects": 1.4, "in_the_pure_crystal": 8.2}, "1.5 THz": {"by_the_defects": 10, "in_the_pure_crystal": 20}, "2 THz": {"by_the_defects": 130, "in_the_pure_crystal": 35}, "3 THz": {"by_the_defects": 58, "in_the_pure_crystal": 120}, "4 THz": {"by_the_defects": 84, "in_the_pure_crystal": 170}}}, "lowest_resonance": {"frequency_THz": 2.1}, "the_neighbours_of_the_empty_site": [{"to": "2 In", "distance_Å": 2.1}, {"to": "1 In", "distance_Å": 2.16}, {"to": "1 Ga", "distance_Å": 2.21}], "O's_neighbours_in_the_pure_crystal": [{"to": "1 Ga", "distance_Å": 1.96, "stretching_constant_eV_per_Å2": 4.9}, {"to": "3 In", "distance_Å": 2.19, "stretching_constant_eV_per_Å2": 4.0}]}, "PBEsol": {"mean_conductivity_at_300_K_W_per_m_K": {"pure": 23.3, "1e17 per cm³": 23.3, "1e18 per cm³": 23.1, "1e19 per cm³": 21.5, "1e20 per cm³": 16.2, "1e21 per cm³": 8.57}, "defects_per_cm3_that_lower_it_by": {"a tenth": 1.4e+19, "half": 3.8e+20}, "with_1e20_defects_per_cm3": {"fall_at_300_K_percent": 31, "added_thermal_resistivity_at_300_K_m_K_per_kW": 19, "other_conductivities_W_per_m_K": {"across c, at 300 K": {"pure": 26.2, "with_defects": 17.9}, "along c, at 300 K": {"pure": 17.5, "with_defects": 12.8}, "at 200 K": {"pure": 41.0, "with_defects": 24.8}, "at 400 K": {"pure": 16.3, "with_defects": 12.2}, "at 600 K": {"pure": 10.2, "with_defects": 8.27}, "with boundaries that limit free paths to 20 nm, at 300 K": {"pure": 5.48, "with_defects": 4.51}, "with boundaries that limit free paths to 100 nm, at 300 K": {"pure": 9.81, "with_defects": 6.91}, "with boundaries that limit free paths to 1000 nm, at 300 K": {"pure": 16.0, "with_defects": 10.3}}, "below_which_half_of_the_heat_is_carried_by_relaxation_times_at_300_K": {"frequency_THz": {"pure": 1.6}, "free_path_nm": {"pure": 190}}, "mean_scattering_rates_of_phonons_at_300_K_per_ns": {"0.5 THz": {"by_the_defects": 0.13, "in_the_pure_crystal": 1.9}, "1 THz": {"by_the_defects": 2.4, "in_the_pure_crystal": 8.4}, "1.5 THz": {"by_the_defects": 17, "in_the_pure_crystal": 22}, "2 THz": {"by_the_defects": 190, "in_the_pure_crystal": 40}, "3 THz": {"by_the_defects": 75, "in_the_pure_crystal": 120}, "4 THz": {"by_the_defects": 63, "in_the_pure_crystal": 190}}}, "lowest_resonance": {"frequency_THz": 2.0}, "the_neighbours_of_the_empty_site": [{"to": "2 In", "distance_Å": 2.14}, {"to": "1 In", "distance_Å": 2.21}, {"to": "1 Ga", "distance_Å": 2.22}, {"to": "3 O", "distance_Å": 2.59}], "O's_neighbours_in_the_pure_crystal": [{"to": "1 Ga", "distance_Å": 1.96, "stretching_constant_eV_per_Å2": 5.1}, {"to": "3 In", "distance_Å": 2.2, "stretching_constant_eV_per_Å2": 4.0}]}}, "agreement": "At 300 K, 1e20 of these defects per cm³ lower the mean conductivity by 28% in r²SCAN, 27% in HSE06 and 31% in PBEsol. So the methods roughly agree on the added resistivity, whose largest value is 1.28 times the smallest. The lowest resonance is at 2.1 THz in r²SCAN, 2.1 THz in HSE06 and 2.0 THz in PBEsol.", "structure": {"host": {"cell_in_Å": {"r²SCAN": {"a": 3.317, "c": 25.809}, "HSE06": {"a": 3.313, "c": 25.837}, "PBEsol": {"a": 3.317, "c": 25.791}}, "sites_in_r²SCAN": [["Zn", "3a", 0.0, 0.0, -0.0004], ["In", "3a", 0.0, 0.0, 0.2153], ["Ga", "3a", 0.0, 0.0, 0.4313], ["O", "3a", 0.0, 0.0, 0.0973], ["O", "3a", 0.0, 0.0, 0.3548], ["O", "3a", 0.0, 0.0, 0.507], ["O", "3a", 0.0, 0.0, 0.9232]], "starting_structure": "a calculated one from the Materials Project"}, "nearby_atoms_in_r²SCAN_in_Å_from_the_empty_site_with_x_along_a_and_y_in_the_plane_of_a_and_b": [["In", -1.61, 0.93, 1.06], ["In", 0.0, -1.85, 1.07], ["In", 1.61, 0.93, 1.06], ["Ga", 0.0, 0.0, -2.2], ["O", -1.59, 0.92, -1.87], ["O", 0.0, -1.83, -1.87], ["O", 1.59, 0.92, -1.87], ["O", 0.0, 1.96, 2.17], ["O", 1.7, -0.98, 2.17], ["O", -1.7, -0.98, 2.17], ["O", 3.31, -0.01, 0.01], ["O", 1.67, -2.87, 0.01], ["O", 1.65, 2.88, 0.01], ["O", -1.65, 2.88, 0.01], ["O", -3.32, -0.01, 0.01], ["O", -1.67, -2.87, 0.01]]}, "notes": {"on all the methods": ["These values are for this defect alone, spread at random, with no clusters or precipitates. The higher concentrations may be far more than the crystal can dissolve.", "In r²SCAN the defect has less symmetry in the small supercell than in the large one. So where HSE06 and PBEsol split neighbours or stiffnesses that are alike in r²SCAN, that's probably their small supercell's doing.", "Spin–orbit coupling is left out.", "In r²SCAN, the added resistivity at 1e20 per cm³ changes by 0.22% without the finest mesh of wavevectors, by relaxation times, and by 3.4% if the second neighbours' own force constants come from the strain alone.", "The real material's atoms are disordered, which scatters phonons strongly. This ordered model conducts much better, so a defect lowers its conductivity by a larger share.", "The pure crystal's own force constants and scattering rates were calculated once beforehand, in 1,491 core-hours, which the runs below leave out."]}, "run_times": ["r²SCAN relaxation in VASP, 3 runs (62 atoms): 950 to 1,417 s each on 16 vCPUs (AMD EPYC).", "r²SCAN force constants in VASP, 2 runs (62 atoms): 3,248 to 4,094 s each on 16 vCPUs (AMD EPYC, Intel Xeon).", "the change in the force constants, and the supercell's stability, 4 runs: 1 to 2 s each on 4 vCPUs (AMD EPYC, Intel Xeon).", "r²SCAN relaxation in VASP, 2 runs (174 atoms): 1,406 to 1,712 s each on 32 vCPUs (AMD EPYC, Intel Xeon).", "r²SCAN force constants in VASP, 2 runs (174 atoms): 2,662 to 2,756 s each on 32 vCPUs (AMD EPYC).", "the T-matrix, and the Boltzmann equation in phono3py, 3 runs: 159 to 278 s each on 16 vCPUs (AMD EPYC).", "the scattering's phase shifts, for any resonances, 3 runs: 74 to 84 s each on 16 vCPUs (AMD EPYC, Intel Xeon).", "HSE06 relaxation in VASP (62 atoms): 1,531 s on 16 vCPUs (AMD EPYC).", "HSE06 force constants in VASP, 3 runs (62 atoms): 1,428 to 2,266 s each on 16 vCPUs (AMD EPYC, Intel Xeon).", "PBEsol relaxation in VASP (62 atoms): 296 s on 16 vCPUs (AMD EPYC).", "PBEsol force constants in VASP (62 atoms): 904 s on 16 vCPUs (Intel Xeon)."]}